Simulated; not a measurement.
{"material": "rutile TiO₂, as a (111) film strained 50% of the way to the lattice of MoO₂", "wanted": "its permittivity, soft modes and gap, as a capacitor's dielectric", "series": ["rutile TiO₂, as a (hkl) film strained 50% of the way to the lattice of MoO₂: the film's plane changes", "rutile TiO₂, as a (111) film strained 50% of the way to the lattice of an electrode: the electrode changes", "rutile TiO₂, as a (111) film strained towards the lattice of MoO₂: the share of the misfit changes"], "method": "Plane-wave PAW DFT in VASP 6.6.1 (a patched build, r10), at 0 K and without spin, in a neutral periodic cell, Ti₈O₁₆. It has a cutoff of 600 eV, mostly the GW potentials, a correction for Pulay stress, and 16 k-points, moved a quarter of a step off Γ. The learned potential PET-MAD searched for distortions from 33 shaken starts, and PBEsol relaxed its lowest 2 minima and went on from the lowest. Each functional relaxed the atoms and the lattice itself, and went on downhill wherever a vibration at Γ was unstable, alone or with a strain, whose stiffness was taken from the learned potential. So only distortions with this cell's period were tried. The film is a bulk cell with no surfaces, which can stretch and shear out of its plane. Its strain is counted from the stress-free cell's lattice in the same functional, made tetragonal at its own volume, and is positive in tension. The electrode gives only its lattice, which is relaxed in that functional without spin, in a cell that lets its Mo atoms pair. The misfit is between the two crystals' lattices, each averaged to its ideal phase's symmetry. Force constants are by central differences: along all 69 directions in PBEsol, and along the soft and polar ones (10 in r²SCAN+rVV10 and 10 in the LDA) in the others, with PBEsol's between the rest. Optical permittivities and Born charges are by perturbation theory, which VASP doesn't have for meta-GGAs. So each permittivity that is labelled r²SCAN+rVV10 has that functional's structure and forces, but PBEsol's optical part and Born charges on that structure. For fields of 1 MV/cm, the atoms are relaxed at fixed strain under the field's forces on their zero-field Born charges, with the symmetry that the field leaves. Gaps are on a finer mesh through Γ. A hybrid's is for the r²SCAN+rVV10 structure, as PBEsol's gap there plus the hybrid's change from it on a coarse mesh. The dielectric-dependent hybrid is PBE0 with its share of exact exchange set to 1 over PBEsol's mean optical permittivity there.", "definitions": "Permittivities are relative and at fixed strain, for one domain with classical ions at 0 K, and have no part from moving walls, hopping defects or carriers. a, b and c are the conventional axes of the ideal rutile structure, as this cell deforms them. Where it shears them, values along a, b and c are along the three perpendicular directions that lie nearest to them. A mean is a third of the trace. A numerical range is for every force constant being 0.1 eV/Å² stiffer or softer, and a permittivity is given as over a value where a direction that carries a dipole is too flat to resolve. The permittivity between two fields is the change in electric displacement over the change in field, each applied to the relaxed cell. An axis's soft mode is the lowest transverse vibration that gives at least a tenth of the ions' permittivity along it, or else the one that gives most. Where several give about a tenth, a slight change in the forces can change which that is. Even with no strain, a film's plane can split equal vibrations, and so their share. A negative frequency is an imaginary one. A polar distortion is one that allows a polarisation which the ions on their ideal sites wouldn't, and may be only a dopant's off-centring. Shifts are from the nearest ideal sites, less the anions' mean shift. Their polarisation has no part from the electrons, and includes that of the atoms that move around a dopant or vacancy, which isn't ferroelectricity. Space groups hold within 0.012 Å, and coordinations are Hoppe's effective ones. A cell's framework is the bonds of the cations on Ti's sites, up to 1.3 times each one's mean length. The cell counts as its phase while it keeps most of the ideal framework's bonds, gains few others, and keeps roughly its shape, so it may be tilted, distorted, or rebuilt around a dopant.", "known_errors": ["Against measurements, where the first method is judged by marks that were set beforehand. In these checks alone, a cell with any polar distortion counts as having a 1/ε of 0, since none of the measured crystals is ferroelectric.", "1/ε of rutile, anatase, SnO₂ and GeO₂ at room temperature, in r²SCAN+rVV10, PBEsol and the LDA: 7 values are off by a mean 27%, 31% and 21%, or with signs −23%, −31% and −19% (mark 20%). That misses.", "1/ε of rutile, titanates and BaZrO₃ under 50 K, in r²SCAN+rVV10, PBEsol and the LDA: 6 values are off by a mean 32%, 49% and 31%, or with signs −27%, −49% and −2.7% (mark 20%). That misses.", "1/ε between undoped oxides or their axes, in r²SCAN+rVV10, PBEsol and the LDA: 20 changes are off by 23%, 24% and 26% of their mean size (mark 50%); the sign is right in 20, 20 and 20 of 20 (mark 80%). That passes. Scored again afterwards, with each polar cell's own permittivity: 20 changes are off by 24%, 26% and 26% of their mean size; the sign is right in 20, 19 and 20 of 20.", "Anatase's soft mode under strain, with no measurement on strained rutile, in r²SCAN+rVV10, PBEsol and the LDA: 3 changes are off by 113%, 121% and 62% of their mean size (mark 50%); the sign is right in 3, 3 and 3 of 3 (mark 100%). That misses.", "SrTiO₃'s permittivity between ±1 MV/cm at room temperature, from a fit that is probably extrapolated, and which of two directions in rutile a field lowers more, in r²SCAN+rVV10, PBEsol and the LDA: 1 value is off by 39%, 54% and 17%, or with signs 39%, 54% and 17% (mark 30%); the sign is right in 1, 1 and 1 of 1 (mark 100%). That misses.", "Undoped oxides' soft modes at room temperature, in r²SCAN+rVV10, PBEsol and the LDA: 11 values are off by a mean 17%, 27% and 15%, or with signs −14%, −27% and −9% (mark 15%). That misses.", "Lattice constants from rutile to RuO₂, IrO₂ and SnO₂, in r²SCAN+rVV10, PBEsol and the LDA: 6 changes are off by 10%, 17% and 16% of their mean size (mark 20%); the sign is right in 6, 6 and 6 of 6 (mark 100%). That passes.", "Undoped oxides' lattice constants at room temperature, in r²SCAN+rVV10, PBEsol and the LDA: 12 values are off by a mean 0.2%, 0.3% and 1.2%, or with signs −0.2%, −0.3% and −1.2% (mark 0.5%). That passes.", "Undoped oxides' optical permittivity, which for the first method is PBEsol's on its structure, in r²SCAN+rVV10, PBEsol and the LDA: 7 values are off by a mean 15%, 16% and 15%, or with signs 15%, 16% and 15% (mark 10%). That misses.", "Undoped oxides' gaps, mostly optical ones, in HSE06, the dielectric-dependent hybrid, r²SCAN+rVV10, PBEsol and the LDA: 18 values are off by a mean 8%, 6%, 29%, 42% and 40%, or with signs −2.6%, 3.0%, −29%, −42% and −40% (mark 10%); 11 changes are off by 38%, 20%, 38%, 48% and 43% of their mean size (mark 50%); the sign is right in 10, 11, 10, 9 and 10 of 11 (mark 80%). That passes.", "Undoped rutile TiO₂ is much too soft here. Its permittivity in r²SCAN+rVV10 is about 270 along a and 440 along c, against a measured 90 and 167 at room temperature, and 115 and 251 at 4 K (Samara and Peercy). So it probably turns polar too readily with strain or dopants. In PBEsol even the stress-free crystal distorts, by its vibration at (½, ½, ¼), which the real one doesn't.", "A ferroelectric cell's permittivity is that of one frozen domain. So a dopant or strain that makes it more polar can lower it here, and yet raise it at room temperature, by bringing the Curie point nearer. No such permittivity has a check against measurements.", "A finer k-mesh moved a soft mode's force constant by up to 0.1 eV/Å² in rutile, anatase and SrTiO₃, which is about 3% of a permittivity of 100, and 30% of one of 1,000. Equivalent axes can differ by as much. Four cases were repeated whole on finer meshes, which moved their gaps by under 1%.", "In the first 63 repeats in Quantum ESPRESSO, with other potentials, PBEsol's 1/ε differed by a median 3%. Soft crystals differed more: KTaO₃'s permittivity was about 330 here and 2,500 there, and BaO's 109 and 75.", "The learned potential slightly favours polar forms. Of the first 135 cells that were searched again from another seed, two ended lower, by 1 and 4 meV per formula unit. "], "static_permittivity_normal_to_the_film": {"r²SCAN+rVV10": 177, "PBEsol": 232, "LDA": 177}, "static_permittivity_along_a_b_c": {"r²SCAN+rVV10": [116, 116, 248], "PBEsol": [128, 128, 341], "LDA": [105, 105, 261]}, "mean_static_permittivity": {"r²SCAN+rVV10": 160, "PBEsol": 199, "LDA": 157}, "principal_static_permittivities": {"r²SCAN+rVV10": [111, 119, 250], "PBEsol": [103, 149, 344], "LDA": [103, 106, 262]}, "optical_permittivity_along_a_b_c": {"PBEsol on the r²SCAN+rVV10 structure": [6.87, 6.87, 8.55], "PBEsol": [6.8, 6.8, 8.52], "LDA": [6.95, 6.95, 8.64]}, "normal to the film": {"static_permittivity's_numerical_range": {"r²SCAN+rVV10": [167, 188], "PBEsol": [215, 256], "LDA": [167, 190]}, "permittivity_between_fields_of_±1_MV_per_cm": {"r²SCAN+rVV10": 165, "PBEsol": 207, "LDA": 167}, "polarisation_gained_in_each_field_uC_per_cm2": {"r²SCAN+rVV10": [14.54, 14.54], "PBEsol": [18.21, 18.21], "LDA": [14.7, 14.7]}, "energy_stored_in_each_field_J_per_cm3": {"r²SCAN+rVV10": [6.99, 6.99], "PBEsol": [8.58, 8.58], "LDA": [7.11, 7.11]}}, "soft_mode_along_a_b_c_per_cm": {"r²SCAN+rVV10": [102, 102, 86], "PBEsol": [104, 104, 53], "LDA": [110, 110, 90]}, "its_share_of_the_ions'_permittivity": {"r²SCAN+rVV10": [0.28, 0.28, 0.4], "PBEsol": [0.23, 0.23, 0.1], "LDA": [0.24, 0.24, 0.44]}, "the_cell's_lowest_and_highest_optical_vibration_per_cm": {"PBEsol": [51, 783]}, "gap_eV": {"r²SCAN+rVV10": 2.3, "PBEsol": 1.96, "LDA": 1.91, "HSE06": 3.49, "dielectric-dependent hybrid": 3.17}, "dielectric-dependent_hybrid's_share_of_exact_exchange": 0.135, "space_group": {"r²SCAN+rVV10": "C2/c", "PBEsol": "C2/c", "LDA": "C2/c"}, "a_b_c_A": {"r²SCAN+rVV10": [4.653, 4.653, 2.937], "PBEsol": [4.657, 4.657, 2.927], "LDA": [4.621, 4.621, 2.903]}, "angles_deg": {"r²SCAN+rVV10": [90.4, 90.4, 91.6], "PBEsol": [90.4, 90.4, 91.5], "LDA": [90.4, 90.4, 91.5]}, "volume_per_formula_unit_A3": {"r²SCAN+rVV10": 31.77, "PBEsol": 31.73, "LDA": 30.99}, "mean_polar_shift_of_Ti_along_a_b_c_A": {"r²SCAN+rVV10": [0.0, 0.0, 0.0], "PBEsol": [0.0, 0.0, 0.0], "LDA": [0.0, 0.0, 0.0]}, "as_a_film": {"normal_along_a_b_c": [0.47, 0.47, 0.74], "electrode's_a_c_A": {"r²SCAN+rVV10": [4.848, 2.781], "PBEsol": [4.846, 2.773], "LDA": [4.814, 2.758]}, "strain_of_a_c_that_sets_the_plane_percent": {"r²SCAN+rVV10": [2.88, -2.88], "PBEsol": [2.75, -2.82], "LDA": [2.89, -2.76]}, "mean_stress_in_the_plane_GPa": {"r²SCAN+rVV10": 4.8, "PBEsol": 4.0, "LDA": 5.3}, "energy_over_the_stress-free_cell_meV_per_formula_unit": {"r²SCAN+rVV10": 24.4, "PBEsol": 18.3, "LDA": 27.4}}, "what_explains_them_in_r²SCAN+rVV10": {"by_element": {"Ti": {"mean_bond_A": 1.951, "shortest_bond_A": 1.858, "coordination": 5.7, "largest_shift_A": 0.16, "mean_PBEsol_born_charge_along_a_b_c_e": [5.82, 5.82, 7.49]}, "O": {"largest_shift_A": 0.01, "mean_PBEsol_born_charge_along_a_b_c_e": [-2.91, -2.91, -3.74]}}, "framework's_bonds": {"ideal": 48, "lost": 0, "new": 0}, "valence_edge": {"over_the_mean_potential_at_the_oxygen_cores_eV": 122.72, "elements'_shares": {"O": 0.96}}, "conduction_edge": {"over_the_mean_potential_at_the_oxygen_cores_eV": 125.02, "elements'_shares": {"Ti": 0.96}}}, "changes": {"from": "rutile TiO₂, as a (111) film at 0% biaxial strain", "1000 over the static permittivity normal to the film": {"r²SCAN+rVV10": 2.9, "PBEsol": 2.6, "LDA": 1.9, "methods_agree_on_the_sign": "yes"}, "1000 over the mean static permittivity": {"r²SCAN+rVV10": 3.1, "PBEsol": 2.9, "LDA": 2.3, "methods_agree_on_the_sign": "yes"}, "the permittivity between fields of ±1 MV/cm normal to the film": {"r²SCAN+rVV10": -89.0, "PBEsol": -128.0, "LDA": -53.0, "methods_agree_on_the_sign": "yes"}, "the gap, in eV": {"r²SCAN+rVV10": 0.09, "PBEsol": 0.09, "LDA": 0.07, "HSE06": 0.09, "dielectric-dependent hybrid": 0.17, "methods_agree_on_the_sign": "yes"}}, "r²SCAN+rVV10_structure": {"cell_A": [[4.588, 4.588, 0.14], [4.716, -4.716, 0.0], [-4.523, 0.193, -5.94]], "fractional_positions": {"Ti": "0.3749 0.8528 0.7498; 0.1251 0.6472 0.2502; 0.8749 0.3970 0.7498; 0.2500 0.2500 0.5000; 0.6251 0.1030 0.2502; 0.0000 0.0242 0.0000; 0.7500 0.7500 0.5000; 0.5000 0.4758 0.0000", "O": "0.3746 0.1808 0.7490; 0.3743 0.5686 0.7488; 0.0556 0.7502 0.5010; 0.4444 0.7498 0.4990; 0.1254 0.3192 0.2510; 0.1257 0.9314 0.2512; 0.1942 0.5012 0.9990; 0.8746 0.0682 0.7490; 0.8743 0.6803 0.7488; 0.5556 0.2508 0.5010; 0.9444 0.2492 0.4990; 0.6254 0.4318 0.2510; 0.3058 0.9988 0.0010; 0.6942 0.9978 0.9990; 0.6257 0.8197 0.2512; 0.8058 0.5022 0.0010"}}, "run_times": ["a search with the learned potential PET-MAD, 3 runs (12 to 24 atoms): 35 to 123 s each on 16 vCPUs (AMD EPYC).", "PBEsol relaxation in VASP, 8 runs (12 to 24 atoms): 153 to 577 s each on 16 vCPUs (AMD EPYC, Intel Xeon).", "PBEsol forces on displaced atoms in VASP, 12 runs (24 atoms): 512 to 1,222 s each on 16 vCPUs (AMD EPYC, Intel Xeon).", "r²SCAN+rVV10 relaxation in VASP, 3 runs (12 to 24 atoms): 631 to 1,492 s each on 16 vCPUs (AMD EPYC).", "PBEsol permittivity and Born charges by perturbation theory in VASP, 3 runs (24 atoms): 1,226 to 1,470 s each on 16 vCPUs (AMD EPYC, Intel Xeon).", "r²SCAN+rVV10 forces on displaced atoms in VASP, 6 runs (24 atoms): 488 to 981 s each on 16 vCPUs (AMD EPYC, Intel Xeon).", "r²SCAN+rVV10 relaxation under constant forces in VASP, 2 runs (24 atoms): 730 to 1,732 s each on 16 vCPUs (AMD EPYC).", "r²SCAN+rVV10 levels on a fine mesh in VASP (24 atoms): 388 s on 16 vCPUs (AMD EPYC).", "PBEsol relaxation under constant forces in VASP (24 atoms): 441 s on 16 vCPUs (AMD EPYC).", "PBEsol levels on a fine mesh in VASP, 3 runs (24 atoms): 237 to 295 s each on 16 vCPUs (AMD EPYC).", "LDA relaxation in VASP, 3 runs (12 to 24 atoms): 282 to 877 s each on 16 vCPUs (AMD EPYC).", "LDA forces on displaced atoms in VASP, 2 runs (24 atoms): 286 to 1,006 s each on 16 vCPUs (Intel Xeon).", "LDA permittivity and Born charges by perturbation theory in VASP (24 atoms): 855 s on 16 vCPUs (AMD EPYC).", "LDA relaxation under constant forces in VASP (24 atoms): 253 s on 16 vCPUs (Intel Xeon).", "LDA levels on a fine mesh in VASP (24 atoms): 268 s on 16 vCPUs (AMD EPYC).", "HSE06 single point in VASP, 2 runs (24 atoms): 539 to 667 s each on 32 vCPUs (AMD EPYC).", "dielectric-dependent hybrid single point in VASP (24 atoms): 504 s on 32 vCPUs (AMD EPYC)."]}